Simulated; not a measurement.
{"property": "XPS core-level shifts at a defect", "host": "germanium", "formula": "Ge", "space_group": "Fd-3m", "defect": "P on a site of Ge next to Si on a site of Ge", "symbol": "P_Ge–Si_Ge(+1)", "charge": 1, "series": ["Core-level shifts of Si in germanium", "Core-level shifts of P in germanium", "Core-level shifts of the host's atoms around a guest on a site of Ge next to Si on a site of Ge in germanium"], "method": "Every value is calculated by DFT, and not measured, in the plane-wave PAW program VASP 6.6.1. The cell has 216 sites, on the measured lattice (at 298 K, doi:10.1107/S0021889875010965), with one mean-value k-point, a cutoff of 410 eV, a finer grid for the density than usual and the PAW files Ge_GW, P_GW and Si_GW. The Ge that gets a hole has Ge_d_GW instead, whose d shell is in the valence, both with the hole and without, but not in the relaxation or the table of atoms. The start is the lowest state of this charge in an earlier search of many sites, shapes and spins, in r²SCAN and HSE06. Its relaxation is in the meta-GGA r²SCAN, as a closed shell. That state's bonds, charges and core levels are used to choose at most three atoms, within 5.5 Å of the defect. On that structure, r²SCAN, the screened hybrid HSE06 and the GGA PBEsol give each one's binding energy as the difference of two total energies (ΔSCF), without and with a whole core hole. Its electron leaves the cell, the valence electrons relax, and the atoms and the other core electrons are held. The hole has no spin, and there is no spin–orbit coupling. Such an energy holds a constant of the PAW file, so only its shift is given, from a reference in the same supercell. Our own code aligns each cell with the perfect one by its far atoms' core levels, and takes out the potential of a charged defect's images, as Kumagai and Oba's point charges (Phys. Rev. B 89, 195205) in the crystal's calculated static permittivity. Bader charges are from critic2, with the smooth valence density summed in the whole density's basins, so they can differ from all-electron ones. The warm-ups start from neutral atoms' density, which in a charged cell draws a harmless warning from VASP's mixer (BRMIX).", "definitions": "A positive shift is to a higher binding energy. It's that between two peaks of one sample, with one Fermi level, in the limit of few defects. A defect that moves the Fermi level also moves all the peaks together, which isn't counted. A charged defect's own potential is counted, with no screening by free carriers or by a nearby defect of the other sign. The initial-state part is from the Kohn–Sham core level in the ground state, and the screening part is the rest, which is negative where the electrons screen the hole better than at the reference. The final state is the one that an SCF with a closed shell reached, and there are no satellites, widths or intensities. Few atoms lie beside a dilute defect, so a shift doesn't show that its peak could be seen. A small v is a vacancy.", "lab_check": "This method missed its lab check, whose mark was a mean miss of 25%. On 36 shifts of a host's atom with one or two known bonds changed, r²SCAN's mean miss was 0.63 eV, or 56% of the measured shifts' mean size (59% in HSE06 and 52% in PBEsol). Of the 34 that were measured at 0.3 eV or more, it gave 33 the right sign and 1 almost no shift, but it gave the smaller shift of Si–H in silicon the wrong sign. All are lines of O, C, Si, Ge or As, so no metal's line was checked, and none was measured at a lone defect in a bulk crystal. They are of the same bond at a surface, at an interface or in a film, where its strain, screening and charge differ. Our shift was too large in 13 of the 14 where our defect was charged (mostly O–H), and too small in 15 of the 22 where it was neutral. On 6 shifts between two forms of a guest, mostly in heavily doped or implanted samples, r²SCAN's mean miss was 2.55 eV (89%), with every sign right. Most of that miss is from two shifts in SiO₂ between forms of opposite charge, which it made about 2.5 times too large.", "known_error": "In our tests in r²SCAN, a cell about twice as large moved 35 shifts at 16 charged defects by a mean 0.02 eV (1.5% of their mean size) and at most 0.08, and 12 shifts at 6 neutral ones by a mean 0.04 eV (6%) and at most 0.15, at a deep defect in silicon. A cutoff of 600 eV with harder PAW files for the light elements moved 20 shifts by a mean 0.01 eV (0.7%). Like atoms' core levels in the perfect cells differ by up to 0.04 eV, and mostly by under 0.01, so a shift of under 0.1 eV means little. Searching 61 defects again, with three times the random moves, found a lower state at 7 of their 183 stable charges (4%).", "notes": ["With one k-point, atoms that should be alike beside a deep defect in silicon can differ in their places and shifts, and the most shifted of them is the one given. This host's narrow gap probably gives it the same error.", "In our tests on a few gas molecules, the frozen core of this PAW file for Si made Si 2p shifts about 10% larger than all-electron ΔSCF's in PySCF with bonds to F or Cl, and about 20% with bonds to O.", "In our tests on a few gas molecules, the frozen core of this PAW file for P made P 2p shifts about 8% larger than all-electron ΔSCF's in PySCF."], "lines": [{"line": "Si 2p", "atom": "Si1", "which": "the defect's own Si", "neighbours_in_r²SCAN": "1 P at 2.35 Å and 3 Ge at 2.42 Å", "Bader_charge_in_r²SCAN_e": 0.59, "against": "the line of Si_Ge(0) in the same crystal", "shift_eV": {"r²SCAN": 0.66, "HSE06": 0.69, "PBEsol": 0.6}, "agreement_between_methods": "The three methods agree on the sign. They span 0.09 eV, or 14% of their mean size.", "parts_in_r²SCAN_eV": {"initial_state": 0.65, "screening": 0.01}, "alignment_and_images_included_in_r²SCAN_eV": 0.15, "reference_sites_in_r²SCAN": [{"neighbours": "4 Ge at 2.41 Å", "Bader_charge_e": 0.35}]}, {"line": "P 2p", "atom": "P2", "which": "the defect's own P", "neighbours_in_r²SCAN": "1 Si at 2.35 Å and 3 Ge at 2.43 Å", "Bader_charge_in_r²SCAN_e": -0.81, "against": "the line of P_Ge(+1) in the same crystal", "note": "With the hole the lowest empty level lies only 0.18 eV in PBEsol above the highest filled one, at this k-point. So some charge may have fallen towards that hole, or another final state may lie close by, and this shift is less sure. With the hole in the reference the lowest empty level lies only 0.19 eV in PBEsol above the highest filled one, at this k-point. So some charge may have fallen towards that hole, or another final state may lie close by, and this shift is less sure.", "shift_eV": {"r²SCAN": 0.05, "HSE06": 0.06, "PBEsol": 0.04}, "agreement_between_methods": "The three methods agree that it's within 0.1 eV of zero. They span 0.02 eV.", "parts_in_r²SCAN_eV": {"initial_state": 0.02, "screening": 0.03}, "alignment_and_images_included_in_r²SCAN_eV": 0.0, "reference_sites_in_r²SCAN": [{"neighbours": "4 Ge at 2.42 Å", "Bader_charge_e": -0.59}]}, {"line": "Ge 2p", "atom": "Ge6", "which": "the Ge whose bonds the defect changes most, or one of several such, which is on or near a site of its own, 2.4 Å from the nearest part of the defect", "neighbours_in_r²SCAN": "1 P at 2.43 Å and 3 Ge at 2.46 to 2.47 Å", "Bader_charge_in_r²SCAN_e": 0.15, "against": "the line of Ge in the perfect crystal", "note": "With the hole the lowest empty level lies only 0.18 eV in PBEsol above the highest filled one, at this k-point. So some charge may have fallen towards that hole, or another final state may lie close by, and this shift is less sure.", "shift_eV": {"r²SCAN": 0.61, "HSE06": 0.63, "PBEsol": 0.55}, "agreement_between_methods": "The three methods agree on the sign. They span 0.08 eV, or 13% of their mean size.", "parts_in_r²SCAN_eV": {"initial_state": 0.57, "screening": 0.04}, "alignment_and_images_included_in_r²SCAN_eV": 0.15, "reference_sites_in_r²SCAN": [{"neighbours": "4 Ge at 2.45 Å", "Bader_charge_e": 0.0}]}], "structure_in_r²SCAN": {"shape": "One Si lies on a 4-fold site of Ge, with 1 P at 2.35 Å and 3 Ge at 2.42 Å. One P lies on a 4-fold site of Ge, with 1 Si at 2.35 Å and 3 Ge at 2.43 Å. Those two atoms are 2.35 Å apart.", "largest_force_eV_per_Å": 0.02, "triplet_above_the_closed_shell_at_this_structure_and_k_point_eV": 0.67, "references": {"P_Ge(+1)": "One P lies on a 4-fold site of Ge, with 4 Ge at 2.42 Å.", "Si_Ge(0)": "One Si lies on a 4-fold site of Ge, with 4 Ge at 2.41 Å."}, "primitive_cell_Å": ["0.0000 2.8289 -2.8289", "-2.8285 -2.8288 0.0000", "0.0000 2.8289 2.8289"], "supercell_matrix": [[3, 6, 3], [3, 0, 3], [3, 0, -3]], "nearest_image_Å": 17}, "run_times": ["r²SCAN relaxation in VASP, with core levels and a triplet's single point, 3 runs (216 atoms): 640 to 1,455 s each on 16 vCPUs (AMD EPYC).", "r²SCAN relaxation of the perfect cell in VASP, with core levels (216 atoms): 403 s on 16 vCPUs (AMD EPYC).", "r²SCAN single point in VASP, and its Bader charges in critic2, 4 runs (216 atoms): 897 to 1,236 s each on 16 vCPUs (AMD EPYC).", "r²SCAN single points without a core hole and with each, in VASP, from a semilocal warm-up, 5 runs (216 atoms): 1,072 to 1,963 s each on 16 vCPUs (AMD EPYC).", "HSE06 single point without a core hole, in VASP, from a semilocal warm-up, 6 runs (216 atoms): 1,335 to 2,384 s each on 16 vCPUs (AMD EPYC, Intel Xeon).", "HSE06 single point with a core hole, in VASP, from a semilocal warm-up, 6 runs (216 atoms): 1,423 to 2,669 s each on 16 vCPUs (AMD EPYC, Intel Xeon).", "PBEsol single points without a core hole and with each, in VASP, from a semilocal warm-up, 5 runs (216 atoms): 281 to 689 s each on 16 vCPUs (AMD EPYC).", "PBEsol single point without a core hole, in VASP, from a semilocal warm-up (216 atoms): 180 s on 16 vCPUs (AMD EPYC)."]}